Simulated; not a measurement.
{"formula": "CaZnV2O6", "space_group": "P-1", "property": "magnetic ordering temperature, exchange couplings and magnons", "method": {"name": "r²SCAN linear response, with a classical Monte Carlo", "program": "The DFT code and UppASD 6.0.2"}, "notes": ["These values belong to the calculated collinear order, which may well not be the real one, and another order would have others.", "The spins are turned slightly, with all the electrons free to relax, and the energy is mapped on E = −Σ J e·e over pairs of unit vectors, so a positive J favours parallel spins.", "The response leaves out the U with which the crystal was relaxed.", "The Curie–Weiss temperature is much rougher than an ordering temperature, and can have the wrong sign where couplings compete.", "A coupling's neighbours are the number of such pairs that an atom of its first site has, on average.", "With the same couplings, quantum spins S would have mean-field and Curie–Weiss temperatures (S + 1)/S times as large as these classical ones.", "An element's sites are numbered as they come in the structure.", "The remaining notes are on the crystal's structure and ground state.", "r²SCAN+U can choose the wrong magnetic order, or give one to a crystal that really has none.", "A U can give moments to a compound with one d electron that really has none, as it does the metal SrVO₃, and VO₂, whose ions really pair.", "With a U, an order of the d orbitals can distort a crystal far more than it really does."], "caution": "The crystal's structure or ground state is in some doubt; see the notes after the results.", "structure": {"cell": {"a": 6.01, "b": 6.882, "c": 7.212, "alpha": 96.79, "beta": 106.15, "gamma": 106.65}, "sites": [["Ca", "2i", 0.2185, 0.0642, 0.3716], ["Zn", "2i", 0.2674, 0.8195, 0.7193], ["V", "2i", 0.1916, 0.5838, 0.2527], ["V", "2i", 0.3178, 0.2769, 0.9348], ["O", "2i", 0.0102, 0.7218, 0.1266], ["O", "2i", 0.0641, 0.347, 0.3123], ["O", "2i", 0.2096, 0.0821, 0.696], ["O", "2i", 0.3554, 0.775, 0.4758], ["O", "2i", 0.4009, 0.1438, 0.1121], ["O", "2i", 0.4018, 0.5543, 0.1141]], "relaxed_in": "r²SCAN+U (U = 1 eV on V)", "starting_structure": "a calculated one from the Alexandria database"}, "values": {"curie_temperature_K": 58, "mean_field_temperature_K": 177, "curie_weiss_temperature_K": 177, "model_keeps_the_order": true, "magnon_bandwidth_meV": 175, "spin_wave_stiffness_meV_Å2": 64, "exchange_stiffness_pJ_per_m": 0.38, "mean_spins_with_what_they_induce_μB": {"V2": 1.05, "V1": 0.95}, "chief_couplings": [{"pair": "V2–V2", "distance_Å": 3.07, "neighbours": 1, "J_meV": 5.9}, {"pair": "V2–V2", "distance_Å": 6.01, "neighbours": 2, "J_meV": -0.5}, {"pair": "V2–V1", "distance_Å": 3.32, "neighbours": 1, "J_meV": 12.0}, {"pair": "V2–V1", "distance_Å": 3.44, "neighbours": 1, "J_meV": 20.8}, {"pair": "V2–V1", "distance_Å": 3.51, "neighbours": 1, "J_meV": 9.7}, {"pair": "V2–V1", "distance_Å": 5.63, "neighbours": 1, "J_meV": 0.28}, {"pair": "V2–V1", "distance_Å": 6.15, "neighbours": 1, "J_meV": 0.44}, {"pair": "V1–V1", "distance_Å": 3.57, "neighbours": 1, "J_meV": -0.4}]}, "ground_state": {"method": "r²SCAN+U", "program": "dft", "energy_above_hull_meV_per_atom": 98, "magnetic_order": "ferromagnetic", "kind_of_order_is_decided_in_this_method": false}, "notes_on_the_results": {"notes": ["In this calculation it is an insulator.", "All of one atom's couplings add up to: V2 +47.6, V1 +44.0 meV. The model fades them out between 7 and 14 Å, and each sum is of the faded ones, though the chief couplings are given whole.", "In the model this order is stable against every small turn, so no spiral, canting or other order lies lower.", "The magnons are from linear spin-wave theory without anisotropy. Their stiffness is the geometric mean of three principal values that run from 26 to 260 meV Å².", "The response is on a k-mesh of 112 points, with a smearing of 0.05 eV.", "The remaining notes are on the crystal's structure and ground state.", "The crystal's relaxation moved far from the starting structure.", "The crystal's relaxation began in space group C2/c with 20 atoms in the primitive cell, and didn't keep that symmetry.", "The magnetic order is undecided, since an order that lay near or below parallel spins in rougher runs has no final run on this structure."]}, "run_times": {"this_property": ["r²SCAN single point (20 atoms, 60 k-points, spin-polarised, light settings): 18 s on 16 vCPUs (AMD EPYC).", "r²SCAN single point with exchange couplings (20 atoms, 112 k-points, spin-polarised): 52 min on 16 vCPUs (Intel Xeon).", "UppASD, classical Heisenberg Monte Carlo temperature scan with the model's ground state and spin waves (4 spins and 337 couplings per cell, supercells of some thousands of spins): 1.8 min on 2 vCPUs (AMD EPYC).", "Together these used 14 vCPU-hours."]}}